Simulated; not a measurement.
{"formula": "Na2Cd3Br8", "space_group": "C2/m", "property": "effective masses", "method": {"name": "r²SCAN+rVV10 without spin–orbit coupling or phonons, as the bare bands' conductivity masses, averaged over each edge's carriers at 300 K", "program": "The DFT code and BoltzTraP2 26.3.1", "known_error": "In our tests against HSE06 with spin–orbit coupling, r²SCAN's mean masses were 8% off for the electrons of 12 semiconductors and 13% off for the holes of nine, which were mostly too light."}, "notes": ["A carrier's mass is the harmonic mean over directions.", "The distance to the next band is the least at one k-point, among the states within 0.1 eV of the edge.", "Coordinates of k are in the reciprocal axes of the conventional cell.", "The remaining notes are on the crystal's structure and ground state.", "The gap of a halide in r²SCAN+rVV10 is typically 25 to 35% too narrow, by our tests."], "caution": "The crystal's structure or ground state is in some doubt; see the notes after the results.", "structure": {"cell": {"a": 13.271, "b": 8.131, "c": 6.944, "beta": 91.53}, "sites": [["Na", "4i", 0.2743, 0, 0.9815], ["Cd", "2a", 0, 0, 0], ["Cd", "4h", 0, 0.2572, 0.5], ["Br", "4i", 0.117, 0, 0.3379], ["Br", "4i", 0.3784, 0, 0.6312], ["Br", "8j", 0.1208, 0.2348, 0.8344]], "relaxed_in": "r²SCAN+rVV10", "starting_structure": "a calculated one from the Alexandria database"}, "values": {"electron_mass_mₑ": 0.33, "electron_masses_by_direction_mₑ": {"along b": 0.31, "at 17° from the normal to the ab plane": 0.32, "at 17° from a": 0.38}, "electron_density_of_states_mass_mₑ": 0.33, "effective_density_of_conduction_states_at_300_K_per_cm3": 4.7e+18, "conduction_bottom_at": "Γ", "distance_to_the_next_conduction_band_eV": 1.15, "hole_mass_mₑ": 2.8, "hole_masses_by_direction_mₑ": {"at 10° from the normal to the ab plane": 1.6, "along b": 3.0, "at 10° from a": 8.0}, "hole_density_of_states_mass_mₑ": 4.3, "effective_density_of_valence_states_at_300_K_per_cm3": 2.3e+20, "valence_top_at": "zone-boundary point k = (1, 0, 0)", "distance_to_the_next_valence_band_eV": 0.0}, "ground_state": {"method": "r²SCAN+rVV10", "program": "dft", "energy_above_hull_meV_per_atom": 30, "magnetic_order": "none"}, "notes_on_the_results": {"notes": ["The remaining notes are on the crystal's structure and ground state.", "The crystal's relaxation moved far from the starting structure."]}, "run_times": {"this_property": ["r²SCAN+rVV10 single point with band energies, 6 runs (13 atoms, 30 k-points): from 6 s (bands at 77 k-points) to 33 s (bands at 293 k-points) on 16 vCPUs, summing to 1.7 min.", "BoltzTraP2, band interpolation and Boltzmann transport (13 atoms, 9 bands, 640 irreducible k-points): 23 s on 4 vCPUs (AMD EPYC).", "Together these used 29 vCPU-minutes."]}}